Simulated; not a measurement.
{"material": "amorphous In₅₄Zn₃₃Ga₁₃ oxide", "family": "amorphous oxide semiconductors", "design": {"base": "In", "second": "Zn", "second_percent": 33, "third": "Ga", "third_percent": 13, "fourth": null, "fourth_percent": 0}, "nominal_atomic_percent": {"Ga": 5.57, "In": 23.13, "O": 57.17, "Zn": 14.13}, "method": "One cell of this glass, which learned potentials quenched from the melt and DFT then relaxed. One cell's values scatter about the glass's. Springs kept the hot anions from pairing. So fast a quench leaves more disorder than a real glass has, and the composition may really crystallise or unmix. VASP then calculated the cells in r²SCAN+rVV10 at one k-point, without spin. A cell counts as relaxed if no force is over 0.15 eV/Å. A learned potential proposes how the ions follow a strain or a field, and directions in which it slides are pinned. That can leave one cell's modulus a fifth too high. The moduli are Voigt's averages, an upper bound. Neighbours are counted within 1.32 times the cation's usual distance to its three nearest anions, and their means are over the cations. The mean bond length averages each kind of bond's median. The formation energy is from the elements' crystals and molecules, whose runs had their own cutoff and k-meshes, with no correction. The electrons' responses are plain r²SCAN's. ε∞ is from our DFT code, by perturbation theory on a 3×3×3 mesh, with the cells as VASP had relaxed them. The ions' part of κ is VASP's, with Born charges from a finite field at one k-point. The spectrum is VASP's, of independent electrons on a 3×3×3 mesh, with the empty bands raised by HSE06's shift. Tauc's line is fitted where α is 30,000 to 200,000 per cm, and no gap is given where it ends well below the cells' lowest transitions. The index is at 633 nm, from our DFT code's ε∞, with that spectrum's dispersion.", "check_against_measurements": {"summary": "Against measurements on dense films and bulk glasses of oxides and oxynitrides, this method's mean error, and its root-mean-square error in a change, were: density 1% low and 5% (45 cases); Young's modulus 18% low and 21% (29 cases); index 1% high and 3% (34 cases); dielectric constant κ 3% low and 37% (76 cases); Tauc gap 13% low and 23% (31 cases, and 1 with no value). Over amorphous materials of all sorts, they were 1% high and 2% for 50 bond lengths, and 1% high and 13% for 53 coordination numbers. No formation energy or thermal conductivity was compared. Those cases had ε∞ from VASP's finite field at one k-point, so the index and κ with our DFT code's ε∞ haven't been compared with measurements.", "properties": {"density": {"bar": "met", "least_change_taken_as_resolved": "12%"}, "Young's modulus": {"bar": "missed, with an error in a change of 21% (23% among films), against a bar of 11% and 64% for predicting no change", "least_change_taken_as_resolved": "26%"}, "refractive index": {"bar": "missed, with an error in a change of 4.1% among films, against a bar of 3.5% and 19% for predicting no change", "least_change_taken_as_resolved": "7%"}, "dielectric constant κ": {"bar": "missed, with an error in a change of 37% (45% among films), against a bar of 15% and 90% for predicting no change", "least_change_taken_as_resolved": "57%"}, "mean bond length": {"bar": "missed, with an error in a change of 2.7% among films, against a bar of 2% and 22% for predicting no change", "least_change_taken_as_resolved": "4%"}, "mean coordination number": {"bar": "missed, with an error in a change of 13% (15% among films), against a bar of 10% and 69% for predicting no change", "least_change_taken_as_resolved": "17%"}}}, "atoms_in_the_cell": {"Ga": 5, "In": 23, "O": 56, "Zn": 14}, "density_g_per_cm3": 6.383, "youngs_modulus_gpa": 103.096, "mean_coordination": 5.119, "mean_bond_length_angstrom": 2.08, "formation_energy_ev_per_atom": -1.727, "static_dielectric_constant": 18.538, "refractive_index": 2.184, "bulk_modulus_gpa": 104.004, "shear_modulus_gpa": 38.619, "electronic_dielectric_constant": 4.442, "hse06_gap_between_levels_at_gamma_ev": 2.256, "failures": [], "structure_from_the_learned_potential": {"cubic_cell_side_angstrom": 10.799, "positions_angstrom": {"Ga": [[7.503, 8.984, 4.316], [10.431, 10.323, 7.895], [7.171, 7.041, 2.197], [2.434, 5.647, 2.073], [3.51, 0.475, 0.495]], "In": [[2.547, 9.318, 8.342], [4.922, 0.83, 8.038], [6.635, 1.949, 0.093], [2.545, 7.124, 5.052], [2.012, 3.908, 7.326], [0.411, 6.84, 7.508], [4.598, 8.142, 0.109], [2.408, 0.346, 5.481], [7.027, 1.585, 4.582], [6.975, 5.668, 10.221], [0.173, 10.162, 0.372], [5.472, 8.953, 6.553], [3.668, 2.917, 2.881], [6.108, 3.824, 7.674], [3.97, 6.292, 7.887], [9.642, 2.792, 2.506], [4.681, 9.991, 3.273], [8.033, 10.624, 1.707], [10.487, 1.955, 5.853], [4.098, 3.69, 10.381], [10.259, 6.812, 2.397], [8.356, 5.673, 4.813], [5.134, 5.052, 4.913]], "O": [[10.018, 0.67, 1.88], [7.771, 4.299, 8.866], [3.419, 0.201, 9.458], [10.742, 0.586, 9.453], [1.352, 8.755, 9.991], [2.997, 7.144, 1.075], [5.374, 2.444, 9.171], [5.963, 6.868, 0.801], [1.37, 6.536, 3.42], [1.766, 0.661, 0.977], [1.335, 5.421, 5.978], [0.309, 8.828, 2.156], [3.43, 5.023, 3.719], [8.626, 7.531, 3.592], [6.022, 10.412, 4.816], [5.082, 5.232, 9.249], [3.038, 4.124, 1.274], [0.751, 5.839, 0.997], [6.231, 3.971, 0.571], [4.49, 7.089, 5.968], [3.357, 0.942, 3.609], [5.539, 3.066, 3.92], [6.433, 8.72, 2.781], [9.588, 3.239, 0.437], [7.224, 8.091, 5.884], [1.359, 0.031, 7.401], [2.069, 5.921, 8.656], [1.853, 8.115, 6.751], [4.502, 1.909, 1.012], [10.171, 6.099, 9.3], [8.6, 6.463, 0.982], [9.93, 8.59, 8.055], [8.963, 9.372, 0.158], [6.447, 10.15, 8.041], [3.894, 10.342, 6.744], [4.299, 8.194, 8.832], [8.916, 2.55, 4.595], [7.426, 7.592, 9.171], [9.339, 0.434, 6.75], [6.713, 5.589, 3.332], [0.946, 3.063, 3.125], [9.783, 4.943, 3.459], [1.768, 2.371, 5.931], [7.495, 1.97, 2.232], [6.39, 10.577, 0.403], [2.533, 2.996, 9.105], [3.019, 8.946, 4.019], [6.384, 1.9, 6.658], [8.458, 10.445, 3.804], [4.147, 4.399, 6.784], [3.868, 9.66, 1.348], [0.605, 0.395, 4.465], [8.036, 1.266, 9.506], [10.496, 3.17, 7.769], [6.856, 4.925, 6.045], [9.373, 6.183, 6.601]], "Zn": [[1.578, 6.857, 10.34], [0.825, 4.603, 4.287], [7.295, 9.607, 9.746], [2.229, 8.575, 2.243], [9.228, 7.636, 10.101], [6.569, 3.853, 2.419], [1.68, 1.343, 9.038], [9.668, 2.287, 9.533], [9.329, 4.707, 7.897], [10.236, 4.882, 10.794], [8.275, 7.65, 7.427], [1.342, 1.211, 2.76], [10.31, 10.075, 3.429], [7.746, 0.892, 7.658]]}}, "structure_relaxed_by_dft": {"cubic_cell_side_angstrom": 10.769, "positions_angstrom": {"Ga": [[7.482, 8.96, 4.326], [10.392, 10.289, 7.868], [7.149, 7.018, 2.198], [2.425, 5.683, 2.065], [3.517, 0.482, 0.488]], "In": [[2.536, 9.295, 8.299], [4.887, 0.853, 7.984], [6.602, 1.933, 0.108], [2.575, 7.074, 5.002], [2.006, 3.885, 7.316], [0.422, 6.813, 7.463], [4.61, 8.139, 0.095], [2.407, 0.332, 5.447], [6.992, 1.601, 4.561], [6.972, 5.656, 10.2], [0.159, 10.14, 0.361], [5.45, 8.913, 6.571], [3.55, 2.922, 2.913], [6.101, 3.813, 7.664], [3.958, 6.269, 7.863], [9.621, 2.788, 2.516], [4.68, 9.976, 3.265], [8.004, 10.575, 1.722], [10.471, 1.938, 5.852], [4.096, 3.693, 10.365], [10.228, 6.797, 2.373], [8.352, 5.612, 4.788], [5.131, 5.046, 4.915]], "O": [[9.998, 0.685, 1.895], [7.773, 4.256, 8.864], [3.416, 0.192, 9.419], [10.697, 0.589, 9.422], [1.315, 8.737, 9.931], [2.986, 7.159, 1.042], [5.359, 2.436, 9.149], [5.93, 6.834, 0.812], [1.311, 6.535, 3.416], [1.757, 0.657, 0.943], [1.334, 5.391, 5.968], [0.303, 8.812, 2.127], [3.418, 5.166, 3.748], [8.615, 7.491, 3.597], [6.016, 10.393, 4.81], [5.088, 5.227, 9.22], [3.093, 4.171, 1.304], [0.747, 5.819, 0.979], [6.234, 3.961, 0.565], [4.509, 7.063, 5.957], [3.339, 0.92, 3.588], [5.445, 3.073, 3.92], [6.426, 8.707, 2.771], [9.555, 3.216, 0.454], [7.195, 8.056, 5.881], [1.346, 0.039, 7.363], [2.064, 5.892, 8.625], [1.862, 8.084, 6.703], [4.482, 1.925, 1.025], [10.149, 6.072, 9.255], [8.583, 6.44, 0.964], [9.894, 8.548, 8.023], [8.931, 9.347, 0.163], [6.409, 10.136, 8.022], [3.879, 10.31, 6.711], [4.292, 8.174, 8.789], [8.903, 2.558, 4.598], [7.397, 7.567, 9.149], [9.297, 0.423, 6.71], [6.697, 5.564, 3.34], [1.075, 3.062, 3.096], [9.766, 4.883, 3.411], [1.789, 2.365, 5.901], [7.452, 1.947, 2.273], [6.353, 10.536, 0.428], [2.524, 2.996, 9.108], [3.025, 8.913, 4.006], [6.359, 1.904, 6.623], [8.451, 10.407, 3.806], [4.138, 4.369, 6.767], [3.863, 9.639, 1.349], [0.591, 0.389, 4.465], [7.999, 1.222, 9.497], [10.481, 3.138, 7.754], [6.862, 4.894, 6.041], [9.361, 6.148, 6.56]], "Zn": [[1.566, 6.84, 10.295], [0.835, 4.591, 4.273], [7.287, 9.612, 9.71], [2.229, 8.596, 2.219], [9.229, 7.634, 10.032], [6.495, 3.833, 2.421], [1.674, 1.339, 9.045], [9.614, 2.285, 9.511], [9.31, 4.68, 7.865], [10.173, 4.874, 10.765], [8.244, 7.594, 7.402], [1.299, 1.16, 2.732], [10.289, 10.01, 3.445], [7.717, 0.894, 7.629]]}}, "run_times": ["r²SCAN response to a field in our DFT code, 4 runs (98 to 103 atoms): 27 to 31 s each on one H100."]}